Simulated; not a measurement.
{"formula": "Si3N4", "space_group": "P6_3/m", "property": "point defect", "of": {"defect": "N vacancy", "site": ["N", "2c", "1/3", "2/3", 0.25]}, "method": {"name": "DD-RSH-CAM supercell at one k-point, with the atoms relaxed from where r²SCAN left them after a search in PBEsol, and corrected for its size, with r²SCAN's changes of energy in a larger supercell of 168 atoms", "program": "VASP 6.6.1, with our DFT code for the band gap and the permittivities, and pydefect 0.10.1 for the correction", "known_error": "Seven anion vacancies' levels were 0.2 eV from measured ones on average; those tests had no larger supercell and no relaxation in the hybrid."}, "notes": ["An element's sites are numbered in the order in which the structure lists them.", "The remaining notes are on the crystal's structure and ground state.", "The gap in r²SCAN is typically 20 to 30% too narrow, by our tests."], "structure": {"cell": {"a": 7.606, "c": 2.906}, "sites": [["Si", "6h", 0.1755, 0.4061, 0.25], ["N", "2c", "1/3", "2/3", 0.25], ["N", "6h", 0.3303, 0.2991, 0.25]], "relaxed_in": "r²SCAN", "starting_structure": "a measured one from the Crystallography Open Database"}, "values": {"host_band_gap_eV": 6.92, "stable_charges": [1, 0, -1, -2, -3], "further_charges_may_be_stable": true, "transition_levels": [{"charges": "+1/0", "above_valence_band_eV": 3.59, "below_conduction_band_eV": 3.33}, {"charges": "0/-1", "above_valence_band_eV": 4.0, "below_conduction_band_eV": 2.92}, {"charges": "-1/-2", "above_valence_band_eV": 6.02, "below_conduction_band_eV": 0.9}, {"charges": "-2/-3", "above_valence_band_eV": 6.15, "below_conduction_band_eV": 0.77}], "capture_of_a_carrier": {"charge_before": 0, "captures": "hole", "zero_phonon_line_eV": 3.59, "relaxation_energy_eV": 1.11, "mean_phonon_energy_meV": 78, "huang_rhys_factor": 14.3, "classical_barrier_to_nonradiative_capture_eV": 1.37, "emission_peak_if_radiative_eV": 2.47, "emission_width_at_300_K_eV": 0.73}}, "ground_state": {"method": "r²SCAN", "program": "our DFT code", "energy_above_hull_meV_per_atom": 0, "magnetic_order": "none"}, "notes_on_the_results": {"notes": ["Charges from +3 to −3 were calculated, in a supercell of 84 atoms whose images lie 9.6 Å apart. There, at one mean-value k-point, away from Γ, VASP relaxed 36 defect structures with PBEsol, and then, with r²SCAN, the best at each charge that the defect held. A relaxation stops, often at its first step in the second functional, once it is predicted to gain under 4 meV more in the first or 8 meV in the second, and that gain is counted. One that runs out of steps may have up to 50 meV left. The size correction (after Kumagai and Oba) uses a static permittivity of 7.7. Each of two sites of N had its own search through the charges. The numbers here are for the site N1, on which the defect costs least in r²SCAN, to within 0.1 eV, in mid-gap.", "VASP then relaxed the perfect cell and five of the defect's structures in DD-RSH-CAM, on the same lattice. The perfect cell's atoms moved by up to 0.01 Å, which gained 0.00 eV, and the defect's structures were given the same moves beforehand. The valence-band top is the perfect cell's highest level, moved by r²SCAN's step from its k-point to the true top. The gap of 6.92 eV is DD-RSH-CAM's by our DFT code on r²SCAN's structure, plus the 0.01 eV by which relaxing widened it at the cell's k-point. DD-RSH-CAM's share of exact exchange falls from 100% at short range to 25% at long range, which is the inverse of the crystal's electronic permittivity, and is half way between at 0.3 Å.", "With r²SCAN, VASP also relaxed the states that are stable or nearly so in a larger supercell, of 168 atoms whose images lie 13.2 Å apart, and corrected them likewise. That changed their energies by +0.01 eV at +1, −0.01 eV at 0, −0.03 eV at −1, +0.03 eV at −2 and +0.07 eV at −3. DD-RSH-CAM wasn't run in that cell, and its energies at those charges are given the same changes.", "As the Fermi level rises through the gap, the defect's charge seems to go from +1 to 0, then −1, then −2, then −3. (+1/0) lies 3.59 eV above the valence-band top and 3.33 eV below the conduction-band bottom. (0/−1) lies 4.00 eV above the valence-band top and 2.92 eV below the conduction-band bottom. (−1/−2) lies 6.02 eV above the valence-band top and 0.90 eV below the conduction-band bottom. (−2/−3) lies 6.15 eV above the valence-band top and 0.77 eV below the conduction-band bottom.", "Counting from the valence-band top, the study from r²SCAN's energies, in HSE06's gap of 5.8 eV, has (+1/0) at 2.87 eV; (0/−1) at 3.34 eV; (−1/−2) at 5.32 eV; (−2/−3) at 5.51 eV. That puts (+1/0) 2.90 eV, (0/−1) 2.43 eV, (−1/−2) 0.45 eV and (−2/−3) 0.25 eV below HSE06's conduction-band bottom.", "At a charge of +1, its 3 nearest Si (at first 1.73 Å away) move about 0.05 Å outwards. At a charge of 0, with one unpaired electron and 67% of the atoms' spin on two Si and one N, its 3 nearest Si (at first 1.73 Å away) move by up to 0.3 Å inwards. At a charge of −1, its 3 nearest Si (at first 1.73 Å away) move by up to 0.5 Å inwards. At a charge of −2, with one unpaired electron and 46% of the atoms' spin on two Si, its 3 nearest Si (at first 1.73 Å away) move by 0.1 to 0.4 Å inwards. At a charge of −3, its 3 nearest Si (at first 1.73 Å away) move about 0.3 Å inwards.", "The defect's own relaxation in DD-RSH-CAM gained 0.01 eV at +1, 0.01 eV at 0, 0.01 eV at −1, 0.01 eV at −2 and 0.02 eV at −3.", "At a charge of 0 the defect can capture a hole from the valence-band top, which frees 3.59 eV. The atoms then move, by 2.2 amu^½ Å in mass-weighted distance, and give 1.11 eV to phonons, so the emission peaks at 2.47 eV. Of that relaxation, 0.24 eV is the correction for the cell's size, mostly for the ions' polarisation beyond it. The motion and its forces are only those within the cell. By the forces that set off that motion, the phonons' mean energy is 78 meV, and so the Huang–Rhys factor is 14. That makes the band 0.69 eV wide at half its height in the cold, and 0.73 eV at 300 K. The two states' parabolas cross 1.4 eV up, which is the classical barrier to capture without light. Any error in DD-RSH-CAM's gap passes into these energies. Stiff modes rule the phonons' mean energy, so the Huang–Rhys factor is a lower bound. This hybrid's light wasn't checked against measurement.", "The levels on the other site are only for information, and are from r²SCAN's energies in the first supercell, counted from HSE06's valence-band top. On N2 it costs 0.01 eV more in mid-gap, and has (+1/0) at 2.44 eV; (0/−1) at 3.10 eV; (−1/−2) at 5.01 eV; (−2/−3) at 5.58 eV. Another site is within 0.1 eV of the cheapest somewhere in the gap, and its donor and acceptor levels may differ from the reported site's by over 0.25 eV, so the real crystal may have both sites' levels.", "The study in r²SCAN has these doubts, which the hybrid hasn't tested. A separate search, for the crystal's doping limits, found this defect lower in the first supercell, with a formation energy at the valence-band top of 6.66 eV at a charge of −1, 11.67 eV at −2, 17.25 eV at −3 and 23.21 eV at −4, though perhaps on another site. So a stable charge or a level may be missing or wrong here.", "The charge −2 is stable by only 0.07 eV, which is within this method's error, so it may not be stable at all. In the study in r²SCAN, the last electron at a charge of −3 is bound hardly more deeply, if at all, than one that traps itself in the perfect crystal, which gains perhaps 0.28 eV with its self-interaction avoided. So it may belong or pass to the host, and that charge may not be stable."]}, "run_times": {"this_property": ["Our DFT code, r²SCAN DFPT permittivity and Born charges with their ground state (14 atoms, 72 k-points, 72-point k-mesh for the density and further k-points of its own for the field's response): 6 s on 16 vCPUs (Intel Xeon).", "Our DFT code, RPA@r²SCAN dielectric matrix at one q-point with its ground state (14 atoms, 3 k-points, 1,307 empty bands, 150 eV screening cutoff): 10 s on 16 vCPUs (AMD EPYC).", "Our DFT code, DD-RSH-CAM single point (14 atoms, 63 k-points): 14 s on 16 vCPUs (AMD EPYC).", "Our DFT code, DD-RSH-CAM's screened stand-in single point with band energies (14 atoms, 63 k-points, bands at 6 k-points): 41 s on 16 vCPUs (AMD EPYC).", "Our DFT code, r²SCAN single point (14 atoms, 72 k-points): 5 s on 4 vCPUs (AMD EPYC).", "Our DFT code, HSE06 single point with band energies (14 atoms, 63 k-points, bands at 6 k-points): 34 s on 16 vCPUs (AMD EPYC).", "Our DFT code, r²SCAN single point with band energies (14 atoms, 160 k-points, bands at 4 k-points): 6 s on 4 vCPUs (AMD EPYC).", "Our DFT code, r²SCAN DFPT Γ-point phonons, permittivity and Born charges with their ground state (14 atoms, 72 k-points, 72-point k-mesh for the density and further k-points of its own for the field's response): 18 s on 16 vCPUs (AMD EPYC).", "pydefect, finite-size charge corrections, 48 runs: 2 to 4 s each on 4 vCPUs, summing to 2.3 min.", "Its runs, timed or not, include those on the perfect crystal, and the semilocal search for the defect's structures."]}}